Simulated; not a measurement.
{"formula": "SrAu2Ga2", "space_group": "P4/nmm", "property": "optical response and colour of a metal", "method": {"name": "r²SCAN", "program": "dft", "known_error": "In our tests on 21 metals, its reflectance near 633 nm missed the measured one by 4 percentage points in the median, but by 19 to 28 in copper, TiN and AuAl₂, and in an earlier test by 38 in VN."}, "notes": ["The spectrum is that of independent particles, without local fields or spin–orbit coupling. The free electrons' damping isn't calculated, but taken as 0.1 eV. The transitions between bands are smeared by 0.1 eV, and their lifetimes, which would smooth peaks and dips, are left out.", "A reflectance is a flat surface's at normal incidence, and the colour is that of its mirror reflection in daylight. They and ε are means over polarisations. The film is free-standing and has that mean ε, and the sunlight is AM1.5G. The sphere is far smaller than the wavelength, and a value for a range is a mean over photon energy.", "r²SCAN puts the filled d bands of Au too high, so any transitions from them begin too low, in a true metal by some tenths of an eV.", "The lowest plasmon is taken as the first energy at which ε₁ rises through zero with an ε₂ under 2, or under 5 if that zero is sharp. The strongest peak of energy loss can lie far higher. Over 8 eV ε₁ often grazes zero, so the plasmon can be many eV wide, and another zero could have counted. Its energy hasn't been tested against measurement."], "structure": {"origin_choice": 2, "cell": {"a": 4.512, "c": 10.5}, "sites": [["Sr", "2c", 0.25, 0.25, 0.2509], ["Au", "2a", 0.75, 0.25, 0], ["Au", "2c", 0.25, 0.25, 0.6286], ["Ga", "2b", 0.75, 0.25, 0.5], ["Ga", "2c", 0.25, 0.25, 0.8742]], "relaxed_in": "r²SCAN", "starting_structure": "a calculated one from the Materials Project"}, "values": {"unscreened_plasma_energy_of_free_electrons_eV": 5.23, "least_unscreened_plasma_energy_over_polarisations_eV": 3.75, "polarisation_of_plasmon_and_onset": "across c", "lowest_plasmon_eV": 11.73, "interband_onset_eV": null, "reflectance_percent": {"450 nm": 68, "550 nm": 70, "633 nm": 70, "650 nm": 70}, "permittivity_at_633_nm": {"ε1": -14, "ε2": 20}, "interband_ε2": {"0.5 eV": 76, "0.75 eV": 48, "1 eV": 31, "1.25 eV": 28, "1.5 eV": 26, "2 eV": 18, "3 eV": 5.3, "5 eV": 6.5}, "plasmonic_quality_−ε1/ε2_at_633_nm": 0.73, "colour_CIELAB": {"L*": 87, "a*": -1, "b*": 2, "C*": 2}, "sunlight_absorbed_by_an_opaque_piece_percent": 30, "daylight_through_a_10_nm_film_percent": 26, "width_of_hyperbolic_range_eV": 0.0, "absorption_of_a_small_sphere_in_water_um2_per_um3": {"400 to 700 nm": 22, "700 to 1350 nm": 4.4}, "mean_interband_ε2_from_800_to_2500_nm": 40}, "ground_state": {"method": "r²SCAN", "program": "dft", "energy_above_hull_meV_per_atom": 0, "magnetic_order": "none"}, "notes_on_the_results": {"notes": ["The free electrons' plasma energy is 5.23 eV (5.8 across c and 3.8 along c). The plasmon is given for light polarised across c, where the crystal conducts best. That polarisation's ε₁ first rises through zero at 4.45 eV, but with an ε₂ of 4.3 that is too damped to count as a plasmon. With such a loss a zero counts only if its width is under a fifth of its energy, and this one's width is more than that energy. The lowest zero that is sharp, or has little loss, is the plasmon at 11.73 eV. By axis, the lowest plasmons are: none under 8 eV (a zero at 4.45 eV is too damped) across c and 3.55 eV along c.", "Up to 8 eV, the mean ε₂ of the transitions between bands has a local peak of 6.5 at 5.0 eV. For light polarised across c, the ε₂ of the transitions between bands is already over 1 at 0.3 eV, the lowest energy that is looked at, so no onset is given. A clear window, in which it stays under 1 just above the plasmon, is looked for only where the plasmon lies under 5 eV.", "Between 0.5 and 5 eV, a small sphere of it in water absorbs with its most prominent peak at 3.32 eV, where its cross-section for each volume is 79 μm² per μm³ and ε is −2.5 + 2.9i for the polarisation that absorbs most. The sphere's plasmon needs ε₁ near −3.5 and a small ε₂.", "From 3.56 eV to 4.45 eV, ε₁ is negative for one polarisation and positive for another, and that is the widest of several such stretches. But to count as hyperbolic it has to be larger in size than ε₂ in both, and no such range is 0.05 eV wide. Within that stretch it comes nearest at 3.76 eV, where ε is −2.5 + 4.1i across c and 1.9 + 3.9i along c."]}, "run_times": {"this_property": ["r²SCAN single point with independent-particle optics (10 atoms, 294 k-points, 71 empty bands): 21 min on 4 vCPUs (AMD EPYC)."]}}